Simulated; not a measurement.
{"film": "porous organosilicate glass (SiCOH) with two methyl groups to three Si", "gas": "H₂S", "bond": "Si–O", "reaction": "Si–O + H₂S → Si–SH + H–O", "method": "Plane-wave PAW DFT in VASP 6.6.1, at Γ, in fixed periodic cells with one molecule and no spin. The learned potential PET-MAD, with D3(BJ), proposed paths from each bond's roomiest sides, chose the bonds that DFT repeats, and chose the optimiser's steps. r²SCAN+rVV10 converged every minimum and saddle on its own forces at 400 eV, and relaxed down both sides of each saddle. Vibrations, and the energies that an outcome or a doubt quotes, are also at those settings. The other energies are single points at those structures, at 600 eV and with harder PAW datasets for most non-metals, in r²SCAN+rVV10, r²SCAN, rev-vdW-DF2 and PBE0-D3(BJ), of which the last three may prefer other structures. The top and the products were also tried as a triplet and with opposed spins, in r²SCAN+rVV10.", "cells": "The film is modelled by 5 periodic cells, with no surface, which were chosen from 12 for a low energy and a wide gap. Each was built from chosen groups, with no dangling bond, by Wooten, Winer and Weaire's bond switching on our own rough springs, at a chosen 1.12 g/cm³ and around a pore about 1 nm wide, so its chemistry is assumed, and a deposited film has more defects. The learned potential PET-MAD-S 1.6 then relaxed each, with or without a brief anneal, and kept whichever of 50 or more local disturbances lowered it, and r²SCAN+rVV10 relaxed it to zero stress. This record uses 3 of them, with their atoms relaxed again in VASP.", "atoms_in_a_cell": {"Si": 27, "C": 18, "O": 45, "H": 54}, "check_against_measurements": "These reactions missed our check against the literature, which is thin, and covers only H₂O and H₂ at Si–O, Ge–O, Si–Si and Si–N. With zero-point energies, r²SCAN+rVV10's lowest energies of reaction were 0.5 to 1.6 eV under four measured enthalpies, in silica, a sodium silicate and amorphous silicon, with one sign right. That mean error of 1.1 eV, or 530% of their size, misses both our first mark of 35% and the looser 0.3 eV that replaced it. Looking afterwards, we found each measured value between our lowest and typical ones, so these quickly made cells' most strained bonds are probably weaker than those that such measurements see. Only two of three measured orders were right, as H₂ came out harder to free from silicon than from its nitride. Two barriers met their mark of 25% on average, which says little: H₂'s release from silicon was 36% too high, and SiO₂'s typical barrier for H₂O matched a value that a model only extrapolates from the growth of cracks.", "known_errors": "In 14 such reactions of small molecules, all four functionals put the top too low against CCSD(T), by 0.16 to 0.23 eV on average (12 to 18%). So their agreement doesn't bound the error, and a rate may be 10³ to 10⁴ times too high at 25 °C, though tunnelling would raise the true one. Their energies of reaction were 0.03 to 0.05 eV off (4 to 8%). At 26 bonds in films, none of them a sulphide or selenide, our second DFT code agreed in r²SCAN+rVV10 to about 0.01 eV (1 to 2%). So did a 2×2×2 mesh, but for In₂O₃ and silicon's Si–Si, where it was 0.05 to 0.08 eV higher (3 to 13%). The search can miss the molecule's lowest pose near a bond, which leaves a barrier too low. The rest is by the learned potential. In a cell twice as wide, tops moved by 0.05 eV on average (3%) and products by 0.08 eV (13%), mostly down. The choice of random bonds leaves a typical value unsure by about 0.2 eV (11% of a top, and 27% of an energy of reaction), and a lowest value depends on these cells' few most strained bonds. In eight cases of silicon's compounds with no metal, a search with twice the effort moved no lowest or median top or energy of reaction by over 0.07 eV (7% of their mean size).", "definitions": "The molecule H–Y splits across one of the film's bonds M–X, to give M–Y and X–H. Here M is Si, X is O, and Y is the molecule's S. Energies over the free gas include the strain of making room in a cell of fixed volume, which a surface would spare, and which can outweigh the bonds' own energies in a dense film or for a large molecule. The molecule reacts alone, inside the film. A second molecule, a surface, a charge or a radical can lower the barrier greatly. Other reactions, as where H goes to an atom that isn't bonded to M, weren't searched, and may be easier or end lower. These products too may lie lower once they have moved further apart. The top is the path's highest saddle, and the barrier counts from the lowest minimum found before it, which is usually the intact molecule near the bond or bound to M. Its way through the film to that minimum isn't included, and may be the slower step. The potential also proposed other forms of the molecule and of the products near the path's two ends, and the ways between those and the path weren't followed. The energy of reaction is that of the products' lowest form found. Where the film relaxed lower once the gas was taken away, energies count from that. Rates are for one bond, by harmonic transition-state theory, with no tunnelling or back reaction. Only the molecule, M, X and X's own H vibrate, none more softly than 60 cm⁻¹. A prefactor goes with the barrier as given, and so holds the zero-point term. The rate at 1 bar is the rate once there times the chance that a molecule is there, in equilibrium with an ideal gas, and free energies have each gas at 1 bar. The film needn't last at these temperatures.", "search": "The cells have 270 such bonds. The potential searched 24 at random, and 24 more whose tops or products were their cell's lowest in a quicker look at the rest. At the random ones it found a saddle at 23 and products that didn't last at 1. Those counts aren't DFT's.", "summary_eV": {"the lowest top over the free gas": {"r²SCAN+rVV10": 1.42, "r²SCAN": 1.68, "rev-vdW-DF2": 1.34, "PBE0-D3(BJ)": 1.4}, "the barrier at the bond with the lowest top": {"r²SCAN+rVV10": 1.81, "r²SCAN": 1.86, "rev-vdW-DF2": 1.71, "PBE0-D3(BJ)": 1.81}, "the lowest energy of reaction": {"r²SCAN+rVV10": 0.17, "r²SCAN": 0.36, "rev-vdW-DF2": 0.11, "PBE0-D3(BJ)": 0.08}, "a typical top over the free gas": {"r²SCAN+rVV10": 1.85, "r²SCAN": 2.06, "rev-vdW-DF2": 1.76, "PBE0-D3(BJ)": 1.83, "note": "It's over 3 bonds."}, "a typical barrier": {"r²SCAN+rVV10": 2.2, "r²SCAN": 2.24, "rev-vdW-DF2": 2.11, "PBE0-D3(BJ)": 2.21, "note": "It's over 3 bonds."}, "a typical energy of reaction": {"r²SCAN+rVV10": 0.82, "r²SCAN": 1.07, "rev-vdW-DF2": 0.8, "PBE0-D3(BJ)": 0.78, "note": "It's over 3 bonds."}}, "methods_agree_on": {"the sign of the lowest energy of reaction": true, "the sign of a typical energy of reaction": true, "the order of the bonds' tops": true, "the order of their energies of reaction": true}, "bonds": [{"cell": 1, "atoms_M_and_X": [5, 53], "chosen_for": "being typical", "outcome": "The path has one saddle. With the rest of the film held, the reacting atoms have no unstable vibration at the top, so their softest stands in for it, and any rate is rougher.", "over_the_free_gas_and_the_bare_film_eV": {"before the top": {"r²SCAN+rVV10": -0.41, "r²SCAN": -0.2, "rev-vdW-DF2": -0.41, "PBE0-D3(BJ)": -0.44}, "top": {"r²SCAN+rVV10": 1.85, "r²SCAN": 2.12, "rev-vdW-DF2": 1.76, "PBE0-D3(BJ)": 1.84}, "products": {"r²SCAN+rVV10": 1.01, "r²SCAN": 1.29, "rev-vdW-DF2": 0.98, "PBE0-D3(BJ)": 0.97}}, "barrier_eV": {"r²SCAN+rVV10": 2.26, "r²SCAN": 2.32, "rev-vdW-DF2": 2.17, "PBE0-D3(BJ)": 2.29}, "r²SCAN+rVV10": {"zero-point_energies_to_add_eV": {"before the top": 0.04, "top": 0.03, "products": 0.13}, "bare_film": {"M's_neighbours_Å": "O 1.61, O 1.61, O 1.62, O 1.63", "X's_neighbours_Å": "Si 1.61, Si 1.62", "angles_at_X_from_M_degrees": [149], "distances_Å": {"M–X": 1.61}, "Bader_charges": {"M": 3.26, "X": -1.65}, "gap_at_Γ_eV": {"r²SCAN+rVV10": 6.24, "PBE0-D3(BJ)": 7.77}}, "before the top": {"distances_Å": {"M–X": 1.61, "M–Y": 5.12, "Y–H": 1.34, "X–H": 3.7}, "Bader_charges": {"M": 3.26, "X": -1.65, "Y": 0.04, "H": -0.02}, "Y's_neighbours_Å": "H 1.34, H 1.35", "gap_at_Γ_eV": {"r²SCAN+rVV10": 4.94, "PBE0-D3(BJ)": 6.31}}, "top": {"distances_Å": {"M–X": 1.87, "M–Y": 2.57, "Y–H": 1.72, "X–H": 1.1}, "Bader_charges": {"M": 3.14, "X": -1.54, "Y": -0.48, "H": 0.55}, "gap_at_Γ_eV": {"r²SCAN+rVV10": 4.92, "PBE0-D3(BJ)": 6.26}}, "products": {"distances_Å": {"M–X": 2.97, "M–Y": 2.18, "Y–H": 2.08, "X–H": 0.98}, "Bader_charges": {"M": 3.13, "X": -1.5, "Y": -0.63, "H": 0.64}, "Y's_neighbours_Å": "H 1.34, Si 2.18", "gap_at_Γ_eV": {"r²SCAN+rVV10": 5.33, "PBE0-D3(BJ)": 6.67}}, "atoms_about_M_at_the_top_Å": "Si(M) 0.00 0.00 0.00; O 1.02 -0.03 -1.27; O 0.70 -0.97 1.12; O 0.12 1.42 0.81; O(X) -1.45 0.70 -0.95; H(H) -1.97 -0.28 -0.96; S(Y) -1.71 -1.88 -0.37; H -1.16 -2.28 -1.53; Si -1.92 1.84 -2.08; O -0.88 3.05 -2.13; O -1.93 1.11 -3.52; O -3.39 2.29 -1.63; H -4.30 -0.63 -0.84", "rates": {"25 °C": {"log10_prefactor_per_s": 11.3, "log10_rate_once_there_per_s": -26.9, "log10_rate_at_1_bar_per_s": -27.4, "its_range_over_the_methods": [-31.8, -25.8], "free_energy_of_reaction_eV": 1.62}, "400 °C": {"log10_prefactor_per_s": 10.8, "log10_rate_once_there_per_s": -6.1, "log10_rate_at_1_bar_per_s": -9.5, "its_range_over_the_methods": [-11.6, -8.8], "free_energy_of_reaction_eV": 2.23}, "900 °C": {"log10_prefactor_per_s": 10.7, "log10_rate_once_there_per_s": 1.0, "log10_rate_at_1_bar_per_s": -3.3, "its_range_over_the_methods": [-4.5, -2.9], "free_energy_of_reaction_eV": 3.0}}}}, {"cell": 1, "atoms_M_and_X": [15, 78], "chosen_for": "low products", "outcome": "The path has one saddle. With the rest of the film held, the reacting atoms have no unstable vibration at the top, so their softest stands in for it, and any rate is rougher. The products' lowest form is 0.07 eV under the path's own end.", "over_the_free_gas_and_the_bare_film_eV": {"before the top": {"r²SCAN+rVV10": -0.4, "r²SCAN": -0.19, "rev-vdW-DF2": -0.4, "PBE0-D3(BJ)": -0.43}, "top": {"r²SCAN+rVV10": 1.5, "r²SCAN": 1.76, "rev-vdW-DF2": 1.48, "PBE0-D3(BJ)": 1.47}, "products": {"r²SCAN+rVV10": 0.17, "r²SCAN": 0.36, "rev-vdW-DF2": 0.11, "PBE0-D3(BJ)": 0.08}}, "barrier_eV": {"r²SCAN+rVV10": 1.9, "r²SCAN": 1.95, "rev-vdW-DF2": 1.88, "PBE0-D3(BJ)": 1.91}, "r²SCAN+rVV10": {"zero-point_energies_to_add_eV": {"before the top": 0.05, "top": 0.08, "products": 0.12}, "bare_film": {"M's_neighbours_Å": "O 1.63, O 1.63, O 1.63, C 1.84", "X's_neighbours_Å": "Si 1.63, Si 1.63", "angles_at_X_from_M_degrees": [151], "distances_Å": {"M–X": 1.63}, "Bader_charges": {"M": 3.16, "X": -1.65}, "gap_at_Γ_eV": {"r²SCAN+rVV10": 6.24, "PBE0-D3(BJ)": 7.77}}, "before the top": {"distances_Å": {"M–X": 1.63, "M–Y": 6.4, "Y–H": 1.34, "X–H": 6.19}, "Bader_charges": {"M": 3.16, "X": -1.65, "Y": 0.03, "H": -0.01}, "Y's_neighbours_Å": "H 1.34, H 1.34", "gap_at_Γ_eV": {"r²SCAN+rVV10": 4.92, "PBE0-D3(BJ)": 6.29}}, "top": {"distances_Å": {"M–X": 1.87, "M–Y": 2.5, "Y–H": 1.99, "X–H": 1.01}, "Bader_charges": {"M": 3.0, "X": -1.54, "Y": -0.6, "H": 0.63}, "gap_at_Γ_eV": {"r²SCAN+rVV10": 4.62, "PBE0-D3(BJ)": 5.93}}, "products": {"distances_Å": {"M–X": 4.33, "M–Y": 2.16, "Y–H": 2.34, "X–H": 0.97}, "Bader_charges": {"M": 3.02, "X": -1.49, "Y": -0.7, "H": 0.65}, "Y's_neighbours_Å": "H 1.35, Si 2.16", "gap_at_Γ_eV": {"r²SCAN+rVV10": 5.52, "PBE0-D3(BJ)": 6.9}}, "atoms_about_M_at_the_top_Å": "Si(M) 0.00 0.00 0.00; O 0.94 1.00 0.88; O -1.17 1.03 -0.64; C -1.09 -1.02 1.12; O(X) 0.75 0.05 -1.71; H(H) 1.29 -0.80 -1.69; H -0.49 -1.25 2.01; H -1.98 -0.45 1.41; S(Y) 1.43 -2.05 -0.14; H -1.39 -1.97 0.68; H 2.64 -1.50 -0.01; Si 0.78 1.21 -2.97; O 0.86 2.66 -2.29; C -0.69 0.96 -4.02; O 2.14 0.90 -3.79; H 3.28 -1.76 -2.94; H 2.91 -4.34 0.52", "rates": {"25 °C": {"log10_prefactor_per_s": 10.6, "log10_rate_once_there_per_s": -21.6, "log10_rate_at_1_bar_per_s": -22.3, "its_range_over_the_methods": [-26.6, -21.9], "free_energy_of_reaction_eV": 0.75}, "400 °C": {"log10_prefactor_per_s": 10.6, "log10_rate_once_there_per_s": -3.6, "log10_rate_at_1_bar_per_s": -7.3, "its_range_over_the_methods": [-9.3, -7.1], "free_energy_of_reaction_eV": 1.34}, "900 °C": {"log10_prefactor_per_s": 10.6, "log10_rate_once_there_per_s": 2.5, "log10_rate_at_1_bar_per_s": -2.0, "its_range_over_the_methods": [-3.1, -1.9], "free_energy_of_reaction_eV": 2.06}}}}, {"cell": 2, "atoms_M_and_X": [21, 79], "chosen_for": "a low top", "outcome": "The path has one saddle. With the rest of the film held, the reacting atoms have no unstable vibration at the top, so their softest stands in for it, and any rate is rougher.", "over_the_free_gas_and_the_bare_film_eV": {"before the top": {"r²SCAN+rVV10": -0.38, "r²SCAN": -0.18, "rev-vdW-DF2": -0.37, "PBE0-D3(BJ)": -0.42}, "top": {"r²SCAN+rVV10": 1.42, "r²SCAN": 1.68, "rev-vdW-DF2": 1.34, "PBE0-D3(BJ)": 1.4}, "products": {"r²SCAN+rVV10": 0.65, "r²SCAN": 0.84, "rev-vdW-DF2": 0.59, "PBE0-D3(BJ)": 0.59}}, "barrier_eV": {"r²SCAN+rVV10": 1.81, "r²SCAN": 1.86, "rev-vdW-DF2": 1.71, "PBE0-D3(BJ)": 1.81}, "r²SCAN+rVV10": {"zero-point_energies_to_add_eV": {"before the top": 0.04, "top": 0.1, "products": 0.13}, "bare_film": {"M's_neighbours_Å": "O 1.61, O 1.61, O 1.61, O 1.62", "X's_neighbours_Å": "Si 1.61, Si 1.62", "angles_at_X_from_M_degrees": [146], "distances_Å": {"M–X": 1.61}, "Bader_charges": {"M": 3.27, "X": -1.64}, "gap_at_Γ_eV": {"r²SCAN+rVV10": 6.22, "PBE0-D3(BJ)": 7.7}}, "before the top": {"distances_Å": {"M–X": 1.62, "M–Y": 4.02, "Y–H": 1.34, "X–H": 2.97}, "Bader_charges": {"M": 3.27, "X": -1.65, "Y": 0.03, "H": 0.02}, "Y's_neighbours_Å": "H 1.34, H 1.34", "gap_at_Γ_eV": {"r²SCAN+rVV10": 5.22, "PBE0-D3(BJ)": 6.58}}, "top": {"distances_Å": {"M–X": 1.87, "M–Y": 2.43, "Y–H": 2.01, "X–H": 1.02}, "Bader_charges": {"M": 3.17, "X": -1.53, "Y": -0.58, "H": 0.63}, "gap_at_Γ_eV": {"r²SCAN+rVV10": 4.88, "PBE0-D3(BJ)": 6.18}}, "products": {"distances_Å": {"M–X": 3.4, "M–Y": 2.13, "Y–H": 3.25, "X–H": 0.97}, "Bader_charges": {"M": 3.14, "X": -1.46, "Y": -0.68, "H": 0.65}, "Y's_neighbours_Å": "H 1.35, Si 2.13", "gap_at_Γ_eV": {"r²SCAN+rVV10": 5.27, "PBE0-D3(BJ)": 6.62}}, "atoms_about_M_at_the_top_Å": "Si(M) 0.00 0.00 0.00; O -0.91 1.33 0.14; O -0.57 -1.22 -0.92; O -0.26 -0.73 1.47; O(X) 1.70 0.39 0.69; H(H) 2.06 0.89 -0.12; S(Y) 1.18 0.89 -1.93; H 1.76 -0.29 -2.21; Si 2.86 -0.58 1.47; O 3.13 -1.80 0.47; O 2.33 -1.06 2.88; H -0.99 2.61 -2.74; O 4.12 0.37 1.63", "rates": {"25 °C": {"log10_prefactor_per_s": 9.9, "log10_rate_once_there_per_s": -20.6, "log10_rate_at_1_bar_per_s": -21.3, "its_range_over_the_methods": [-25.6, -20.0], "free_energy_of_reaction_eV": 1.24}, "400 °C": {"log10_prefactor_per_s": 10.1, "log10_rate_once_there_per_s": -3.4, "log10_rate_at_1_bar_per_s": -7.0, "its_range_over_the_methods": [-8.9, -6.4], "free_energy_of_reaction_eV": 1.82}, "900 °C": {"log10_prefactor_per_s": 10.1, "log10_rate_once_there_per_s": 2.4, "log10_rate_at_1_bar_per_s": -1.9, "its_range_over_the_methods": [-3.0, -1.6], "free_energy_of_reaction_eV": 2.54}}}}, {"cell": 3, "atoms_M_and_X": [9, 72], "chosen_for": "being typical", "outcome": "The path has one saddle. With the rest of the film held, the reacting atoms have no unstable vibration at the top, so their softest stands in for it, and any rate is rougher.", "over_the_free_gas_and_the_bare_film_eV": {"before the top": {"r²SCAN+rVV10": -0.29, "r²SCAN": -0.15, "rev-vdW-DF2": -0.29, "PBE0-D3(BJ)": -0.32}, "top": {"r²SCAN+rVV10": 1.73, "r²SCAN": 1.91, "rev-vdW-DF2": 1.63, "PBE0-D3(BJ)": 1.7}, "products": {"r²SCAN+rVV10": 0.7, "r²SCAN": 0.95, "rev-vdW-DF2": 0.71, "PBE0-D3(BJ)": 0.67}}, "barrier_eV": {"r²SCAN+rVV10": 2.02, "r²SCAN": 2.06, "rev-vdW-DF2": 1.91, "PBE0-D3(BJ)": 2.02}, "r²SCAN+rVV10": {"zero-point_energies_to_add_eV": {"before the top": 0.03, "top": 0.08, "products": 0.12}, "bare_film": {"M's_neighbours_Å": "O 1.62, O 1.62, O 1.63, C 1.84", "X's_neighbours_Å": "Si 1.62, Si 1.62", "angles_at_X_from_M_degrees": [141], "distances_Å": {"M–X": 1.62}, "Bader_charges": {"M": 3.15, "X": -1.64}, "gap_at_Γ_eV": {"r²SCAN+rVV10": 6.33, "PBE0-D3(BJ)": 7.82}}, "before the top": {"distances_Å": {"M–X": 1.62, "M–Y": 4.75, "Y–H": 1.34, "X–H": 2.74}, "Bader_charges": {"M": 3.15, "X": -1.64, "Y": 0.05, "H": 0.01}, "Y's_neighbours_Å": "H 1.34, H 1.34", "gap_at_Γ_eV": {"r²SCAN+rVV10": 5.02, "PBE0-D3(BJ)": 6.43}}, "top": {"distances_Å": {"M–X": 1.91, "M–Y": 2.44, "Y–H": 1.93, "X–H": 1.02}, "Bader_charges": {"M": 3.0, "X": -1.54, "Y": -0.54, "H": 0.63}, "gap_at_Γ_eV": {"r²SCAN+rVV10": 4.71, "PBE0-D3(BJ)": 6.04}}, "products": {"distances_Å": {"M–X": 3.51, "M–Y": 2.12, "Y–H": 2.91, "X–H": 0.97}, "Bader_charges": {"M": 3.0, "X": -1.47, "Y": -0.68, "H": 0.65}, "Y's_neighbours_Å": "H 1.35, Si 2.12", "gap_at_Γ_eV": {"r²SCAN+rVV10": 5.23, "PBE0-D3(BJ)": 6.57}}, "atoms_about_M_at_the_top_Å": "Si(M) 0.00 0.00 0.00; O 1.01 -0.77 -1.02; O -0.93 -1.20 0.71; C 0.89 0.59 1.55; O(X) -1.46 0.21 -1.22; H(H) -1.23 1.18 -1.49; S(Y) 0.27 2.24 -0.93; H 0.17 1.07 2.23; H 1.33 -0.25 2.09; H 1.67 1.32 1.32; H -0.28 2.87 0.13; Si -2.22 -0.73 -2.39; C -1.28 -2.25 -2.76; O -3.71 -1.07 -1.88; O -2.29 0.31 -3.65", "rates": {"25 °C": {"log10_prefactor_per_s": 9.7, "log10_rate_once_there_per_s": -24.5, "log10_rate_at_1_bar_per_s": -26.1, "its_range_over_the_methods": [-29.1, -24.3], "free_energy_of_reaction_eV": 1.27}, "400 °C": {"log10_prefactor_per_s": 9.8, "log10_rate_once_there_per_s": -5.4, "log10_rate_at_1_bar_per_s": -9.0, "its_range_over_the_methods": [-10.3, -8.2], "free_energy_of_reaction_eV": 1.84}, "900 °C": {"log10_prefactor_per_s": 9.8, "log10_rate_once_there_per_s": 1.1, "log10_rate_at_1_bar_per_s": -3.0, "its_range_over_the_methods": [-3.7, -2.5], "free_energy_of_reaction_eV": 2.53}}}}, {"cell": 3, "atoms_M_and_X": [20, 56], "chosen_for": "a low top", "outcome": "The path has one saddle. The barrier counts from another minimum of the molecule's, which lies 0.02 eV under the path's start. With the rest of the film held, the reacting atoms have no unstable vibration at the top, so their softest stands in for it, and any rate is rougher.", "over_the_free_gas_and_the_bare_film_eV": {"before the top": {"r²SCAN+rVV10": -0.26, "r²SCAN": -0.01, "rev-vdW-DF2": -0.22, "PBE0-D3(BJ)": -0.27}, "top": {"r²SCAN+rVV10": 1.45, "r²SCAN": 1.67, "rev-vdW-DF2": 1.37, "PBE0-D3(BJ)": 1.43}, "products": {"r²SCAN+rVV10": 0.33, "r²SCAN": 0.48, "rev-vdW-DF2": 0.29, "PBE0-D3(BJ)": 0.26}}, "barrier_eV": {"r²SCAN+rVV10": 1.7, "r²SCAN": 1.68, "rev-vdW-DF2": 1.59, "PBE0-D3(BJ)": 1.69}, "r²SCAN+rVV10": {"zero-point_energies_to_add_eV": {"before the top": 0.06, "top": 0.09, "products": 0.12}, "bare_film": {"M's_neighbours_Å": "O 1.62, O 1.63, O 1.63, C 1.83", "X's_neighbours_Å": "Si 1.63, Si 1.63", "angles_at_X_from_M_degrees": [144], "distances_Å": {"M–X": 1.63}, "Bader_charges": {"M": 3.16, "X": -1.65}, "gap_at_Γ_eV": {"r²SCAN+rVV10": 6.33, "PBE0-D3(BJ)": 7.82}}, "before the top": {"distances_Å": {"M–X": 1.64, "M–Y": 4.24, "Y–H": 1.34, "X–H": 3.81}, "Bader_charges": {"M": 3.16, "X": -1.65, "Y": 0.06, "H": -0.03}, "Y's_neighbours_Å": "H 1.34, H 1.34", "gap_at_Γ_eV": {"r²SCAN+rVV10": 5.0, "PBE0-D3(BJ)": 6.36}}, "top": {"distances_Å": {"M–X": 1.92, "M–Y": 2.43, "Y–H": 2.0, "X–H": 1.01}, "Bader_charges": {"M": 3.0, "X": -1.54, "Y": -0.54, "H": 0.64}, "gap_at_Γ_eV": {"r²SCAN+rVV10": 4.74, "PBE0-D3(BJ)": 6.08}}, "products": {"distances_Å": {"M–X": 3.83, "M–Y": 2.16, "Y–H": 2.29, "X–H": 0.97}, "Bader_charges": {"M": 3.02, "X": -1.48, "Y": -0.64, "H": 0.63}, "Y's_neighbours_Å": "H 1.35, Si 2.16", "gap_at_Γ_eV": {"r²SCAN+rVV10": 5.68, "PBE0-D3(BJ)": 7.04}}, "atoms_about_M_at_the_top_Å": "Si(M) 0.00 0.00 0.00; O 1.07 -0.32 1.19; O 0.87 -0.44 -1.37; C -1.39 -1.24 -0.17; O(X) 0.45 1.78 -0.54; H(H) -0.16 2.29 0.08; S(Y) -1.42 1.42 1.36; H -2.11 -0.90 -0.92; H -0.99 -2.21 -0.50; H -1.92 -1.37 0.78; H -2.50 1.34 0.57; Si 1.62 2.50 -1.55; H -2.23 2.65 -1.21; O 3.03 1.81 -1.23; O 1.23 2.23 -3.09; C 1.63 4.29 -1.16; H 0.63 4.71 -1.06", "rates": {"25 °C": {"log10_prefactor_per_s": 10.7, "log10_rate_once_there_per_s": -18.0, "log10_rate_at_1_bar_per_s": -21.6, "its_range_over_the_methods": [-25.3, -20.4], "free_energy_of_reaction_eV": 0.91}, "400 °C": {"log10_prefactor_per_s": 10.8, "log10_rate_once_there_per_s": -1.9, "log10_rate_at_1_bar_per_s": -7.1, "its_range_over_the_methods": [-8.8, -6.6], "free_energy_of_reaction_eV": 1.49}, "900 °C": {"log10_prefactor_per_s": 10.9, "log10_rate_once_there_per_s": 3.5, "log10_rate_at_1_bar_per_s": -2.0, "its_range_over_the_methods": [-3.0, -1.7], "free_energy_of_reaction_eV": 2.21}}}}, {"cell": 3, "atoms_M_and_X": [21, 47], "chosen_for": "being typical", "outcome": "The path has one saddle. The barrier counts from another minimum of the molecule's, which lies 0.09 eV under the path's start. With the rest of the film held, the reacting atoms have no unstable vibration at the top, so their softest stands in for it, and any rate is rougher.", "over_the_free_gas_and_the_bare_film_eV": {"before the top": {"r²SCAN+rVV10": -0.35, "r²SCAN": -0.18, "rev-vdW-DF2": -0.34, "PBE0-D3(BJ)": -0.38}, "top": {"r²SCAN+rVV10": 1.98, "r²SCAN": 2.16, "rev-vdW-DF2": 1.9, "PBE0-D3(BJ)": 1.95}, "products": {"r²SCAN+rVV10": 0.74, "r²SCAN": 0.96, "rev-vdW-DF2": 0.71, "PBE0-D3(BJ)": 0.7}}, "barrier_eV": {"r²SCAN+rVV10": 2.33, "r²SCAN": 2.34, "rev-vdW-DF2": 2.24, "PBE0-D3(BJ)": 2.33}, "r²SCAN+rVV10": {"zero-point_energies_to_add_eV": {"before the top": 0.04, "top": 0.11, "products": 0.13}, "bare_film": {"M's_neighbours_Å": "O 1.62, O 1.63, O 1.63, C 1.84", "X's_neighbours_Å": "Si 1.62, Si 1.63", "angles_at_X_from_M_degrees": [143], "distances_Å": {"M–X": 1.63}, "Bader_charges": {"M": 3.16, "X": -1.65}, "gap_at_Γ_eV": {"r²SCAN+rVV10": 6.33, "PBE0-D3(BJ)": 7.82}}, "before the top": {"distances_Å": {"M–X": 1.63, "M–Y": 4.48, "Y–H": 1.35, "X–H": 4.17}, "Bader_charges": {"M": 3.15, "X": -1.65, "Y": 0.01, "H": 0.02}, "Y's_neighbours_Å": "H 1.34, H 1.35", "gap_at_Γ_eV": {"r²SCAN+rVV10": 5.14, "PBE0-D3(BJ)": 6.55}}, "top": {"distances_Å": {"M–X": 2.09, "M–Y": 2.35, "Y–H": 2.08, "X–H": 1.0}, "Bader_charges": {"M": 2.99, "X": -1.51, "Y": -0.56, "H": 0.64}, "gap_at_Γ_eV": {"r²SCAN+rVV10": 4.7, "PBE0-D3(BJ)": 6.07}}, "products": {"distances_Å": {"M–X": 3.63, "M–Y": 2.13, "Y–H": 2.99, "X–H": 0.97}, "Bader_charges": {"M": 3.02, "X": -1.49, "Y": -0.64, "H": 0.66}, "Y's_neighbours_Å": "H 1.34, Si 2.13", "gap_at_Γ_eV": {"r²SCAN+rVV10": 5.28, "PBE0-D3(BJ)": 6.63}}, "atoms_about_M_at_the_top_Å": "Si(M) 0.00 0.00 0.00; O -1.14 -0.64 -0.97; O 1.26 -1.09 0.03; C 0.95 1.53 -0.55; O(X) -0.60 -1.12 1.65; H(H) -1.39 -0.54 1.80; S(Y) -1.62 1.37 1.01; H 1.25 2.09 0.35; H 0.29 2.18 -1.12; H 1.85 1.31 -1.12; H -0.80 2.02 1.85; Si 0.13 -1.50 3.11; O 1.12 -0.25 3.48; H -3.73 -1.14 1.06; O 1.02 -2.83 2.90; H -2.92 -2.57 1.72; H -2.67 1.54 3.45; C -3.85 -2.00 1.72; H -1.93 -0.87 4.24; C -1.23 -1.71 4.33", "rates": {"25 °C": {"log10_prefactor_per_s": 9.9, "log10_rate_once_there_per_s": -29.4, "log10_rate_at_1_bar_per_s": -30.8, "its_range_over_the_methods": [-33.8, -29.5], "free_energy_of_reaction_eV": 1.33}, "400 °C": {"log10_prefactor_per_s": 10.2, "log10_rate_once_there_per_s": -7.2, "log10_rate_at_1_bar_per_s": -11.1, "its_range_over_the_methods": [-12.5, -10.6], "free_energy_of_reaction_eV": 1.92}, "900 °C": {"log10_prefactor_per_s": 10.3, "log10_rate_once_there_per_s": 0.3, "log10_rate_at_1_bar_per_s": -4.3, "its_range_over_the_methods": [-5.0, -4.0], "free_energy_of_reaction_eV": 2.65}}}}], "run_times": ["r²SCAN+rVV10 relaxation of the film alone, in VASP, 3 runs (144 atoms): 348 to 541 s each on 16 vCPUs (AMD EPYC).", "a search for the reaction's paths with the learned potential PET-MAD and D3(BJ), 3 runs (147 atoms): 7,240 to 9,548 s each on 8 vCPUs (AMD EPYC).", "r²SCAN+rVV10 search for the saddle and its two sides, in VASP, with the learned potential PET-MAD choosing the steps, 6 runs (147 atoms): 3,036 to 6,398 s each on 16 vCPUs (AMD EPYC).", "r²SCAN+rVV10 relaxation of the products, in VASP, with the learned potential PET-MAD choosing the steps, 6 runs (147 atoms): 331 to 583 s each on 16 vCPUs (AMD EPYC, Intel Xeon).", "single points in r²SCAN+rVV10, then rev-vdW-DF2, then r²SCAN, then PBE0-D3(BJ), in VASP, 22 runs (3 to 147 atoms): 213 to 2,724 s each on 16 vCPUs (AMD EPYC, Intel Xeon).", "r²SCAN+rVV10 vibrations of the reacting atoms, by finite differences, in VASP, 24 runs (144 to 147 atoms): 758 to 4,078 s each on 16 vCPUs (AMD EPYC, Intel Xeon).", "r²SCAN+rVV10 single points with no spin, opposed spins and as a triplet, in VASP, 12 runs (147 atoms): 569 to 4,557 s each on 16 vCPUs (AMD EPYC, Intel Xeon).", "r²SCAN+rVV10 relaxation of the film once the gas is taken out, in VASP, with the learned potential PET-MAD choosing the steps, 6 runs (144 atoms): 349 to 1,892 s each on 16 vCPUs (AMD EPYC, Intel Xeon).", "r²SCAN+rVV10 relaxation and vibrations of the free gas, in VASP (3 atoms): 383 s on 16 vCPUs (AMD EPYC)."]}